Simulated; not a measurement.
{"formula": "Cu2Si2As3P", "space_group": "C2", "property": "relaxed structure and formation energy", "method": {"name": "r²SCAN", "program": "dft", "known_error": "On compounds other than oxides and halides in our tests, it missed measured formation enthalpies by 0.06 eV per atom and volumes by 1.6% on average. Its competing phases and elements may have used any of our builds. Put on one zero, their energies agreed within 0.13 meV per atom in nine of ten, but about one magnetic run in fifty ended in another state."}, "notes": ["A learned potential took the relaxation's first steps, and DFT finished it. No distortion of lower symmetry was looked for, except any that an order of spins or orbitals brings, so the crystal may be unstable against one.", "The hull is built from a list of measured and predicted phases of these elements, in the same method. Most of those were relaxed by a learned potential and then loosely by DFT, which in a few left the potential's cell as it was.", "In our tests the cohesive energies of 22 transition metals missed by 0.4 eV per atom on average, and a compound carries its elements' errors in proportion.", "The states at the Fermi level are averaged over about 0.1 eV.", "A label such as As1 counts that element's sites, in the structure's order.", "Our list of phases has no other structure of this formula, so none was compared."], "values": {"formation_energy_eV_per_atom": -0.079, "energy_above_hull_meV_per_atom": 51, "cohesive_energy_eV_per_atom": 3.72, "band_gap_eV": 0.0, "states_at_fermi_level_per_eV_per_atom": 0.51, "unenhanced_sommerfeld_coefficient_mJ_per_K2_per_mol_of_atoms": 1.19, "density_g_per_cm3": 4.65, "volume_Å3_per_atom": 19.6, "magnetic_order": "none", "dimensions_of_bonding": 3, "is_polar": true, "nearest_neighbours_Å": {"Cu–P": 2.24, "Si–P": 2.26, "Cu–As": 2.36}, "neighbours": {"Cu": "1 P at 2.24 Å and 3 As at 2.36 Å [CuPAs₃ tetrahedron, angles 102 to 115°]", "Si": "1 P at 2.26 Å and 3 As (2 at 2.37 and 1 at 2.38 Å) [SiPAs₃ tetrahedron]", "As1": "2 Cu at 2.36 Å and 2 Si at 2.38 Å", "As2": "2 Cu at 2.36 Å and 2 Si at 2.37 Å", "P": "2 Cu at 2.24 Å and 2 Si at 2.26 Å"}, "shortest_distances_of_other_pairs_Å": {"Cu–Cu": 3.57, "Si–Si": 3.67, "Cu–Si": 3.7}, "lowest_mixture_of_other_formulas": [{"formula": "SiAs2", "space_group": "Pbam", "share_of_atoms": 0.354, "formation_energy_eV_per_atom": -0.113, "structure_is_from": "the Materials Project"}, {"formula": "CuSi2P3", "space_group": "Cc", "share_of_atoms": 0.25, "formation_energy_eV_per_atom": -0.275, "structure_is_from": "Alexandria"}, {"formula": "Cu4Si", "space_group": "P2_13", "share_of_atoms": 0.243, "formation_energy_eV_per_atom": -0.081, "structure_is_from": "our own calculations"}, {"formula": "CuAs10", "space_group": "P-1", "share_of_atoms": 0.153, "formation_energy_eV_per_atom": -0.011, "structure_is_by_analogy": true}], "energy_above_that_mixture_meV_per_atom": 51}, "structure": {"cell": {"a": 11.76, "b": 5.566, "c": 5.33, "beta": 115.96}, "sites": [["Cu", "4c", 0.1161, 0, 0.8551], ["Si", "4c", 0.1247, 0.518, 0.3803], ["As", "2a", 0, 0.2647, 0], ["As", "4c", 0.2493, 0.2653, 0.7608], ["P", "2b", 0, 0.7556, 0.5]], "relaxed_in": "r²SCAN", "before_relaxation": {"source": "a calculated one from the Open Quantum Materials Database", "space_group": "C2", "cell": {"a": 11.9, "b": 5.523, "c": 5.464, "beta": 116.44}, "sites": [["Cu", "4c", 0.1184, 0, 0.8567], ["Si", "4c", 0.1223, 0.5192, 0.3796], ["As", "2a", 0, 0.2613, 0], ["As", "4c", 0.2499, 0.2658, 0.7569], ["P", "2b", 0, 0.7602, 0.5]]}}, "notes_on_the_results": {"notes": ["Through its 3 As and 1 P, Cu shares corners with 4 Cu (Cu–P/As–Cu 103 to 115°) and 8 Si. Through its 3 As and 1 P, Si shares corners with 8 Cu and 4 Si (Si–P/As–Si 107 to 109°).", "The formation energy is relative to fcc Cu, diamond Si, black As (not its usual form) and black P (measured enthalpies usually start from red P or else from white P, which lies higher).", "No lower state came from starting with parallel or opposed spins."]}, "run_times": {"relaxation_and_ground_state": ["The learned potential PET-MAD, first guess at the structure, which DFT may not use (8 atoms): 11 s on 4 vCPUs (AMD EPYC).", "r²SCAN single point, 6 runs (8 atoms): from 12 s (60 k-points, spin-polarised) to 24 s (216 k-points, spin-polarised, light settings) on 4 vCPUs (AMD EPYC), summing to 1.7 min.", "r²SCAN single point, 6 runs: from 11 s (8 atoms, 216 k-points, spin-polarised, light settings) to 16 s (16 atoms, 120 k-points, spin-polarised, light settings) on 16 vCPUs (AMD EPYC), summing to 84 s.", "r²SCAN relaxation (8 atoms, 245 k-points, 5 steps): 13 s on 16 vCPUs (AMD EPYC).", "r²SCAN single point with band energies (8 atoms, 288 k-points, bands at 413 k-points): 23 s on 16 vCPUs (AMD EPYC).", "Together these used 40 vCPU-minutes."]}}